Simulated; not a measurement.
{"material": "amorphous Ge₂₃In₅Te₇₂", "nominal_atomic_percent": {"Ge": 23.0, "In": 5.0, "Te": 72.0}, "how_its_cells_were_made": "A learned potential (a NEP) cooled 6 melts of about 100 atoms (starting temperature 1200 K) at 0.7 K/ps, under 0.3 GPa, and another, PET-MAD, annealed them. VASP, in r²SCAN+rVV10 without spin, then relaxed each glass's atoms and volume at 0 K. The melts were cooled under a load, which was chosen to bring six trial glasses near their measured densities. So fast a quench leaves more disorder than a real glass has, and the composition may really crystallise or unmix.", "cell": "Number 3 of 6. One cell's values scatter about the glass's.", "atoms_in_the_cell": {"Ge": 23, "In": 4, "Te": 71}, "structure": {"method": "A learned potential's quench, last relaxed in r²SCAN+rVV10 by our DFT code.", "cubic_cell_side_angstrom": 15.063, "positions_angstrom": {"Ge": [[1.8, 9.01, 7.49], [2.7, 12.57, 8.89], [1.24, 0.51, 11.04], [8.01, 1.36, 7.82], [14.79, 12.97, 6.7], [6.58, 14.36, 3.92], [4.09, 1.75, 2.68], [11.09, 10.58, 8.13], [7.4, 4.52, 5.45], [7.87, 13.33, 5.76], [2.98, 13.35, 4.64], [6.76, 14.0, 12.54], [0.58, 3.06, 8.28], [13.89, 1.3, 8.2], [2.95, 4.88, 0.51], [8.7, 1.52, 11.7], [10.85, 7.22, 10.02], [2.31, 8.14, 14.02], [11.38, 10.17, 11.75], [7.23, 12.68, 0.94], [11.01, 5.18, 4.07], [14.32, 5.36, 3.57], [11.12, 9.4, 0.17]], "In": [[7.31, 5.35, 9.29], [14.3, 12.17, 1.88], [5.39, 10.84, 13.38], [0.46, 1.9, 4.37]], "Te": [[12.39, 9.16, 4.29], [13.56, 0.39, 5.76], [5.78, 7.34, 7.92], [9.22, 6.75, 5.24], [9.23, 1.88, 5.61], [7.84, 10.79, 5.32], [5.46, 8.04, 11.44], [5.32, 12.33, 2.91], [7.9, 0.23, 1.91], [5.02, 8.63, 1.98], [13.77, 9.39, 0.76], [2.0, 0.09, 2.71], [1.75, 3.7, 6.06], [0.27, 1.44, 13.3], [11.74, 13.28, 1.91], [5.56, 1.72, 0.49], [0.66, 10.87, 8.97], [3.69, 10.16, 6.08], [4.26, 5.61, 12.07], [2.48, 2.49, 9.92], [0.57, 6.58, 10.72], [5.24, 6.08, 5.49], [7.38, 5.01, 12.09], [2.74, 7.02, 8.99], [5.13, 1.17, 4.98], [12.94, 4.63, 5.72], [10.08, 11.32, 13.85], [9.94, 3.39, 2.46], [12.84, 0.14, 13.01], [14.9, 7.97, 6.08], [1.05, 7.3, 3.59], [3.29, 2.79, 14.04], [6.68, 14.16, 7.93], [9.13, 14.68, 13.46], [5.07, 13.43, 14.49], [10.27, 14.32, 5.72], [6.12, 1.08, 11.22], [11.97, 2.61, 9.44], [14.16, 12.27, 13.02], [14.54, 3.22, 2.12], [10.08, 9.83, 2.61], [9.93, 5.49, 8.26], [0.91, 13.06, 14.9], [12.13, 6.36, 12.26], [3.32, 9.86, 11.76], [4.85, 6.56, 14.79], [2.14, 14.46, 7.14], [12.35, 6.64, 2.38], [12.12, 11.54, 5.94], [14.05, 5.06, 9.04], [0.68, 11.79, 4.34], [9.97, 0.57, 9.51], [14.34, 14.33, 9.79], [7.0, 11.81, 11.19], [3.47, 4.26, 3.01], [10.38, 7.02, 14.24], [8.39, 7.16, 2.54], [7.08, 9.53, 0.22], [6.1, 3.04, 8.3], [8.57, 9.83, 7.91], [11.24, 12.29, 10.07], [0.76, 6.2, 0.42], [12.48, 0.57, 0.74], [3.02, 13.63, 11.29], [14.89, 9.43, 13.27], [7.31, 4.43, 2.66], [2.88, 10.05, 0.88], [4.85, 11.11, 8.41], [9.96, 3.77, 12.15], [9.09, 8.89, 10.88], [12.69, 8.62, 8.81]]}}, "density": {"method": "The volume that VASP's r²SCAN+rVV10 gave after the learned potential's quench.", "known_error": "It was about 4% under the measured density in 32 chalcogenide glasses and films.", "g_per_cm3": 5.44}, "thermal_conductivity": {"method": "Calculated by the harmonic theory of Allen and Feldman, in r²SCAN+rVV10 without spin, by our plane-wave PAW DFT code. That relaxed the cell's atoms again at its volume, to 0.003 eV/Å, and found its force constants by perturbation theory, at 300 eV and Γ. They were interpolated to 4×4×4 wavevectors, with the long-ranged forces of the Born charges. A mode's diffusivity sums its couplings to the others by the heat flux, and we gave that sum's delta function a Gaussian's standard deviation of 0.29 meV, which is four spacings of the lower half of the modes. The modes have Bose–Einstein statistics, and the structure is frozen at every temperature. Anharmonicity, the long free paths of sound waves, any electrons' heat and a film's interfaces are left out.", "known_error": "It usually reads low, and it failed its check on changes. For about 35 chalcogenide glasses and films at room temperature, it gave a median of about 0.75 of the measured value, and 0.6 to 1.15 for eight in ten. Most bulk selenides read about 0.7, as did Ge₂Sb₂Te₅, the best-measured film, while one laboratory's films and two Te-rich glasses mostly read high. It followed the changes among bulk Ge–Ga–Se glasses, but among like tellurides it did worse than assuming none. Other temperatures are unchecked, and many such glasses soften or crystallise below 600 K.", "at_300_k_w_per_m_k": 0.12, "along_x_y_and_z_at_300_k_w_per_m_k": [0.1, 0.142, 0.118], "by_temperature_w_per_m_k": {"100 K": 0.114, "150 K": 0.118, "200 K": 0.119, "250 K": 0.12, "300 K": 0.12, "400 K": 0.12, "500 K": 0.121, "600 K": 0.121}}, "dielectric_response": {"method": "Perturbation theory in r²SCAN+rVV10 by our DFT code, on one shifted k-point, with the ions' part from the harmonic modes at Γ. One soft mode can dominate that part in a cell.", "known_error": "These weren't checked against measurements, and defect levels in a quenched cell's gap can inflate them. In 99 chalcogenide cells the electronic constant was a median 6% above that of a method in VASP, and the static one 9%. In this cell, the program warned that the k-points may be too few for this response.", "electronic_dielectric_constant": 15.1, "static_dielectric_constant": 28.5, "mean_born_charges_e": {"Ge": 2.14, "In": 2.69, "Te": -0.85}}, "run_times": ["r²SCAN+rVV10 relaxation, perturbation theory with a field and Allen–Feldman sums in our DFT code (98 atoms): 3,451 s on 16 vCPUs (AMD EPYC)."]}